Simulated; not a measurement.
{"formula": "SnTeO4", "space_group": "Pnc2", "property": "relaxed structure and formation energy", "method": {"name": "r²SCAN", "program": "our DFT code", "known_error": "On oxides and halides in our tests, it missed measured formation enthalpies by 0.07 eV per atom and volumes by 1% on average. Its competing phases and elements may have used any of our builds. Put on one zero, their energies agreed within 0.13 meV per atom in nine of ten, but about one magnetic run in fifty ended in another state."}, "notes": ["A learned potential took the relaxation's first steps, and DFT finished it. No distortion of lower symmetry was looked for, except any that an order of spins or orbitals brings, so the crystal may be unstable against one.", "The values with spin–orbit coupling rest on a further run, with no atom moved. All the others leave it out. In our tests on six compounds, our DFT code and VASP differed by 0.01 eV per atom on average in the coupling's effect on the formation energy.", "The hull is built from a list of measured and predicted phases of these elements, in the same method. Most of those were relaxed by a learned potential and then loosely by DFT, which in a few left the potential's cell as it was.", "A label such as O1 counts that element's sites, in the structure's order.", "Our list of phases has no other structure of this formula, so none was compared.", "The gap in r²SCAN is typically 20 to 30% too narrow, by our tests."], "values": {"formation_energy_eV_per_atom": -1.355, "energy_above_hull_meV_per_atom": 119, "cohesive_energy_eV_per_atom": 4.17, "band_gap_eV": 2.23, "gap_is_direct": false, "least_direct_gap_eV": 2.4, "density_g_per_cm3": 6.45, "volume_Å3_per_atom": 13.31, "magnetic_order": "none", "formation_energy_with_spin_orbit_eV_per_atom": -1.34, "band_gap_with_spin_orbit_eV": 2.19, "least_direct_gap_with_spin_orbit_eV": 2.36, "dimensions_of_bonding": 3, "is_polar": true, "nearest_neighbours_Å": {"Te–O": 1.95, "Sn–O": 2.02}, "neighbours": {"Sn": "6 O (2 at 2.02, 2 at 2.08 and 2 at 2.19 Å) [SnO₆ octahedron, angles 76 to 103°]", "Te": "6 O (2 at 1.95, 2 at 2.21 and 2 at 2.41 Å, the nearest two 88° apart)", "O1": "2 Sn at 2.08 and 2.19 Å and 1 Te at 2.21 Å", "O2": "2 Te at 1.95 and 2.41 Å and 1 Sn at 2.02 Å"}, "shortest_distances_of_other_pairs_Å": {"Sn–Sn": 3.88}, "lowest_mixture_of_other_formulas": [{"formula": "SnTe3O8", "space_group": "Ia-3", "share_of_atoms": 0.667, "formation_energy_eV_per_atom": -1.276, "structure_is_from": "the Materials Project"}, {"formula": "SnO2", "space_group": "P4_2/mnm", "share_of_atoms": 0.333, "formation_energy_eV_per_atom": -1.869, "structure_is_from": "the Materials Project"}], "energy_above_that_mixture_meV_per_atom": 119}, "structure": {"cell": {"a": 5.33, "b": 5.251, "c": 5.706}, "sites": [["Sn", "2a", 0, 0, 0], ["Te", "2b", 0.5, 0, 0.3331], ["O", "4c", 0.165, 0.2403, 0.2724], ["O", "4c", 0.3206, 0.6827, 0.5883]], "relaxed_in": "r²SCAN", "before_relaxation": {"source": "a calculated one from the Alexandria database", "space_group": "Pnc2", "cell": {"a": 5.409, "b": 5.244, "c": 5.815}, "sites": [["Sn", "2a", 0, 0, 0], ["Te", "2b", 0.5, 0, 0.3285], ["O", "4c", 0.1658, 0.2387, 0.2711], ["O", "4c", 0.322, 0.6884, 0.5825]]}}, "notes_on_the_results": {"notes": ["Through its 6 O, Sn shares edges with 2 Te, and corners with 4 Sn (Sn–O–Sn 131°) and 4 Te. Through its 6 O, Te shares edges with 2 Sn, and corners with 4 Sn and 4 Te (Te–O–Te 125°).", "The formation energy is relative to grey Sn, trigonal Te and O₂ molecules.", "No moments survive from a start with parallel spins.", "The band gap is indirect, from Γ to the zone-boundary point k = (0.5, 0, 0). The least direct gap lies at the zone-boundary point k = (0.5, 0, 0). Here k is in the reciprocal axes of the conventional cell."]}, "run_times": {"relaxation_and_ground_state": ["The learned potential PET-MAD, first guess at the structure, which DFT may not use (12 atoms): 17 s on 4 vCPUs (AMD EPYC).", "Our DFT code, r²SCAN single point, 3 runs (12 atoms): from 6 s (36 k-points) to 17 s (250 k-points) on 4 vCPUs (AMD EPYC), summing to 36 s.", "Our DFT code, r²SCAN relaxation (12 atoms, 54 k-points, 8 steps): 14 s on 4 vCPUs (AMD EPYC).", "Our DFT code, r²SCAN single point with band energies, 2 runs (12 atoms, 54 k-points): 8 s (bands at 9 k-points) and 17 s (bands at 93 k-points) on 4 vCPUs (AMD EPYC).", "Our DFT code, r²SCAN+SOC single point with band energies (12 atoms, 36 k-points, bands at 14 k-points): 9 s on 16 vCPUs (AMD EPYC).", "Together these used 8.5 vCPU-minutes."]}}